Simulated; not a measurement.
{"material": "amorphous Si₅₄Al₄₆ oxynitride with 26% N", "family": "silicate glasses and oxynitrides", "design": {"base": "Al", "second": "Si", "second_percent": 54, "third": null, "third_percent": 0, "fourth": null, "fourth_percent": 0, "nitrogen": 26}, "nominal_atomic_percent": {"Al": 17.92, "N": 15.87, "O": 45.17, "Si": 21.04}, "method": "One cell of this glass, which learned potentials quenched from the melt and DFT then relaxed. One cell's values scatter about the glass's. Springs kept the hot anions from pairing. So fast a quench leaves more disorder than a real glass has, and the composition may really crystallise or unmix. VASP then calculated the cells in r²SCAN+rVV10 at one k-point, without spin. A cell counts as relaxed if no force is over 0.15 eV/Å. A learned potential proposes how the ions follow a strain or a field, and directions in which it slides are pinned. That can leave one cell's modulus a fifth too high. The moduli are Voigt's averages, an upper bound. Neighbours are counted within 1.32 times the cation's usual distance to its three nearest anions, and their means are over the cations. The mean bond length averages each kind of bond's median. The formation energy is from the elements' crystals and molecules, whose runs had their own cutoff and k-meshes, with no correction. The electrons' responses are plain r²SCAN's. The spectrum is of independent electrons on a finer mesh, with the empty bands raised by HSE06's shift. Tauc's line is fitted where α is 30,000 to 200,000 per cm, and no gap is given where it ends well below the cells' lowest transitions. The index is at 633 nm, from ε∞ in a finite field, with that spectrum's dispersion.", "check_against_measurements": {"summary": "Against measurements on dense films and bulk glasses of oxides and oxynitrides, this method's mean error, and its root-mean-square error in a change, were: density 1% low and 5% (45 cases); Young's modulus 18% low and 21% (29 cases); index 1% high and 3% (34 cases); dielectric constant κ 3% low and 37% (76 cases); Tauc gap 13% low and 23% (31 cases, and 1 with no value). Over amorphous materials of all sorts, they were 1% high and 2% for 50 bond lengths, and 1% high and 13% for 53 coordination numbers. No formation energy or thermal conductivity was compared.", "properties": {"density": {"bar": "met", "least_change_taken_as_resolved": "12%"}, "Young's modulus": {"bar": "missed, with an error in a change of 21% (23% among films), against a bar of 11% and 64% for predicting no change", "least_change_taken_as_resolved": "26%"}, "refractive index": {"bar": "missed, with an error in a change of 4.1% among films, against a bar of 3.5% and 19% for predicting no change", "least_change_taken_as_resolved": "7%"}, "dielectric constant κ": {"bar": "missed, with an error in a change of 37% (45% among films), against a bar of 15% and 90% for predicting no change", "least_change_taken_as_resolved": "57%"}, "Tauc gap": {"bar": "missed, with an error in a change of 23%, against a bar of 9% and 39% for predicting no change", "least_change_taken_as_resolved": "26%"}, "mean bond length": {"bar": "missed, with an error in a change of 2.7% among films, against a bar of 2% and 22% for predicting no change", "least_change_taken_as_resolved": "4%"}, "mean coordination number": {"bar": "missed, with an error in a change of 13% (15% among films), against a bar of 10% and 69% for predicting no change", "least_change_taken_as_resolved": "17%"}}}, "atoms_in_the_cell": {"Al": 18, "N": 16, "O": 45, "Si": 21}, "density_g_per_cm3": 2.668, "youngs_modulus_gpa": 134.603, "mean_coordination": 4.128, "mean_bond_length_angstrom": 1.74, "formation_energy_ev_per_atom": -2.483, "static_dielectric_constant": 6.441, "refractive_index": 1.668, "tauc_gap_ev": 5.362, "bulk_modulus_gpa": 88.926, "shear_modulus_gpa": 53.939, "electronic_dielectric_constant": 2.735, "hse06_gap_between_levels_at_gamma_ev": 4.569, "failures": [], "structure_from_the_learned_potential": {"cubic_cell_side_angstrom": 10.826, "positions_angstrom": {"Al": [[2.735, 2.906, 5.579], [0.307, 7.858, 5.586], [7.646, 7.615, 1.426], [0.065, 2.058, 8.705], [4.228, 7.61, 3.212], [10.277, 9.116, 1.833], [10.428, 6.435, 0.547], [4.072, 0.25, 6.793], [7.653, 9.102, 7.487], [0.153, 4.645, 4.585], [9.04, 1.202, 2.1], [6.227, 7.655, 5.29], [1.208, 6.397, 3.035], [7.999, 3.168, 4.259], [3.755, 4.618, 3.676], [2.791, 1.636, 8.544], [3.816, 0.968, 0.647], [5.123, 8.605, 8.349]], "N": [[2.865, 1.533, 6.696], [7.464, 0.831, 0.366], [0.322, 6.423, 4.58], [7.682, 2.243, 2.716], [7.179, 5.85, 1.436], [1.098, 3.51, 5.614], [1.783, 9.133, 5.25], [5.851, 0.168, 6.515], [6.429, 9.876, 9.006], [7.694, 1.898, 5.57], [10.629, 6.542, 9.577], [3.291, 0.6, 2.417], [7.299, 3.303, 0.085], [7.394, 1.655, 8.407], [10.05, 1.958, 7.091], [9.684, 4.798, 0.938]], "O": [[3.167, 6.93, 6.241], [5.114, 2.113, 1.655], [7.886, 8.242, 5.14], [5.608, 6.057, 5.65], [2.302, 10.412, 0.438], [9.621, 2.156, 9.869], [0.733, 4.599, 2.812], [1.332, 3.707, 0.595], [4.49, 8.508, 4.772], [3.328, 2.872, 3.725], [3.317, 8.644, 2.198], [8.526, 7.932, 8.37], [1.201, 0.651, 9.181], [5.961, 7.093, 3.328], [7.294, 10.383, 4.13], [3.731, 9.329, 7.216], [3.037, 6.202, 3.22], [6.174, 8.197, 7.013], [10.595, 9.958, 0.302], [8.543, 10.512, 6.984], [3.676, 4.46, 5.468], [8.999, 7.572, 0.253], [0.413, 0.902, 4.79], [0.272, 7.765, 7.259], [3.247, 2.204, 10.325], [4.554, 7.338, 9.386], [7.54, 4.844, 4.029], [6.755, 8.939, 0.83], [10.146, 9.272, 4.763], [9.391, 10.463, 2.752], [9.748, 3.279, 4.59], [10.424, 2.226, 1.879], [3.349, 4.886, 10.231], [5.226, 4.584, 2.856], [2.207, 6.508, 8.622], [8.77, 8.241, 2.693], [4.322, 5.182, 7.881], [1.392, 8.84, 9.351], [5.316, 1.283, 4.245], [1.59, 3.125, 8.843], [4.485, 0.841, 8.545], [8.05, 5.611, 9.712], [0.475, 7.411, 1.738], [4.96, 10.658, 0.176], [1.027, 9.896, 2.804]], "Si": [[2.361, 3.609, 10.238], [1.056, 10.148, 10.193], [4.299, 1.693, 3.103], [6.469, 10.215, 10.761], [10.769, 2.31, 5.586], [4.25, 5.698, 6.361], [8.016, 2.022, 9.962], [6.607, 0.698, 5.083], [8.036, 4.84, 0.361], [8.457, 1.325, 6.996], [6.544, 5.505, 2.951], [6.78, 2.218, 1.335], [3.649, 6.041, 9.096], [8.538, 9.289, 4.012], [0.709, 10.184, 4.461], [6.099, 0.553, 8.169], [2.53, 10.012, 2.055], [0.887, 7.423, 8.674], [3.217, 8.504, 5.855], [8.979, 6.933, 9.474], [0.002, 3.736, 1.552]]}}, "structure_relaxed_by_dft": {"cubic_cell_side_angstrom": 10.792, "positions_angstrom": {"Al": [[2.722, 2.892, 5.585], [0.352, 7.841, 5.557], [7.615, 7.593, 1.441], [0.069, 2.086, 8.666], [4.22, 7.591, 3.182], [10.236, 9.06, 1.81], [10.375, 6.4, 0.524], [4.063, 0.243, 6.802], [7.811, 8.877, 7.044], [0.135, 4.639, 4.575], [8.956, 1.17, 2.029], [6.177, 7.622, 5.237], [1.196, 6.371, 3.008], [7.973, 3.153, 4.245], [3.73, 4.606, 3.684], [2.788, 1.63, 8.524], [3.769, 0.987, 0.671], [5.205, 8.574, 8.356]], "N": [[2.826, 1.496, 6.677], [7.479, 0.834, 0.4], [0.306, 6.415, 4.55], [7.634, 2.233, 2.712], [7.118, 5.841, 1.415], [1.094, 3.518, 5.608], [1.807, 9.114, 5.218], [5.831, 0.149, 6.519], [6.38, 9.841, 9.076], [7.661, 1.883, 5.548], [10.583, 6.515, 9.521], [3.235, 0.607, 2.442], [7.236, 3.298, 0.065], [7.396, 1.607, 8.385], [10.022, 1.941, 7.063], [9.613, 4.779, 0.935]], "O": [[3.165, 6.9, 6.225], [5.064, 2.135, 1.666], [7.901, 8.249, 5.226], [5.599, 6.021, 5.624], [2.287, 10.399, 0.431], [9.6, 2.211, 9.836], [0.713, 4.575, 2.799], [1.295, 3.739, 0.574], [4.483, 8.479, 4.747], [3.298, 2.872, 3.725], [3.311, 8.613, 2.16], [8.506, 7.878, 8.251], [1.185, 0.673, 9.154], [5.972, 7.094, 3.338], [7.24, 10.306, 4.137], [3.739, 9.281, 7.217], [3.028, 6.192, 3.212], [6.164, 8.165, 6.956], [10.533, 9.951, 0.301], [8.526, 10.45, 6.888], [3.665, 4.436, 5.47], [8.945, 7.56, 0.232], [0.413, 0.912, 4.742], [0.312, 7.776, 7.229], [3.211, 2.208, 10.312], [4.607, 7.307, 9.387], [7.54, 4.843, 4.016], [6.724, 8.949, 0.946], [10.131, 9.248, 4.751], [9.322, 10.406, 2.741], [9.711, 3.274, 4.578], [10.367, 2.189, 1.849], [3.362, 4.878, 10.232], [5.204, 4.58, 2.87], [2.232, 6.507, 8.628], [8.748, 8.165, 2.73], [4.332, 5.161, 7.878], [1.385, 8.82, 9.339], [5.278, 1.254, 4.243], [1.599, 3.143, 8.794], [4.475, 0.853, 8.533], [8.006, 5.603, 9.657], [0.465, 7.382, 1.706], [4.95, 10.665, 0.285], [1.004, 9.835, 2.78]], "Si": [[2.345, 3.62, 10.206], [1.034, 10.139, 10.157], [4.265, 1.69, 3.111], [6.437, 10.186, 10.78], [10.739, 2.312, 5.566], [4.247, 5.666, 6.357], [7.997, 2.019, 9.93], [6.569, 0.682, 5.089], [7.975, 4.83, 0.338], [8.44, 1.298, 6.965], [6.531, 5.487, 2.944], [6.73, 2.229, 1.336], [3.677, 6.031, 9.098], [8.545, 9.293, 3.982], [0.728, 10.162, 4.442], [6.104, 0.489, 8.183], [2.513, 9.98, 2.042], [0.9, 7.404, 8.652], [3.224, 8.478, 5.857], [8.936, 6.922, 9.404], [10.759, 3.712, 1.544]]}}, "run_times": ["melt and quench on the learned potential PET-MAD-S 1.6 (with VASP's single points, to correct its pressure), 6 runs (100 to 103 atoms): 3,263 to 7,128 s each on 4 vCPUs (AMD EPYC, Intel Xeon).", "r²SCAN+rVV10 relaxation in VASP, 6 runs (100 to 103 atoms): 221 to 487 s each on 16 vCPUs (AMD EPYC, Intel Xeon).", "r²SCAN response to a field in VASP, 4 runs (100 to 103 atoms): 627 to 1,031 s each on 16 vCPUs (AMD EPYC, Intel Xeon).", "r²SCAN+rVV10 force constants in VASP, 4 runs (100 to 103 atoms): 520 to 682 s each on 16 vCPUs (AMD EPYC, Intel Xeon).", "r²SCAN+rVV10 elastic constants in VASP, 6 runs (100 to 103 atoms): 631 to 1,048 s each on 16 vCPUs (AMD EPYC, Intel Xeon).", "HSE06 levels in VASP, 4 runs (100 to 103 atoms): 88 to 183 s each on 16 vCPUs (AMD EPYC, Intel Xeon).", "r²SCAN optical spectrum in VASP, 4 runs (100 to 103 atoms): 240 to 565 s each on 16 vCPUs (AMD EPYC, Intel Xeon)."]}